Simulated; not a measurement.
{"material": "amorphous Hf₇₄Al₂₆ oxide", "family": "amorphous high-κ oxides", "design": {"base": "Hf", "second": "Al", "second_percent": 26, "third": null, "third_percent": 0, "fourth": null, "fourth_percent": 0, "nitrogen": 0}, "nominal_atomic_percent": {"Al": 9.06, "Hf": 25.78, "O": 65.16}, "method": "The learned potential PET-MAD-S 1.6 cooled 6 melts of about 100 atoms (starting temperature 4000 to 4500 K) at 88 to 99 K/ps, with its pressure corrected to DFT's, to 45% of their starting temperature, and then to 300 K in a few ps. r²SCAN+rVV10 then relaxed each glass's atoms and volume at 0 K. Springs kept the hot anions from pairing. So fast a quench leaves more disorder than a real glass has, and the composition may really crystallise or unmix. VASP then calculated the cells in r²SCAN+rVV10 at one k-point, without spin. A cell counts as relaxed if no force is over 0.15 eV/Å. A learned potential proposes how the ions follow a strain or a field, and directions in which it slides are pinned. That can leave one cell's modulus a fifth too high. The moduli are Voigt's averages, an upper bound. Neighbours are counted within 1.32 times the cation's usual distance to its three nearest anions, and their means are over the cations. The mean bond length averages each kind of bond's median. The formation energy is from the elements' crystals and molecules, whose runs had their own cutoff and k-meshes, with no correction. The electrons' responses are plain r²SCAN's. The spectrum is of independent electrons on a finer mesh, with the empty bands raised by HSE06's shift. Tauc's line is fitted where α is 30,000 to 200,000 per cm, and no gap is given where it ends well below the cells' lowest transitions. The index is at 633 nm, from ε∞ in a finite field, with that spectrum's dispersion.", "check_against_measurements": {"summary": "Against measurements on dense films and bulk glasses of oxides and oxynitrides, this method's mean error, and its root-mean-square error in a change, were: density 1% low and 5% (45 cases); Young's modulus 18% low and 21% (29 cases); index 1% high and 3% (34 cases); dielectric constant κ 3% low and 37% (76 cases); Tauc gap 13% low and 23% (31 cases, and 1 with no value). Over amorphous materials of all sorts, they were 1% high and 2% for 50 bond lengths, and 1% high and 13% for 53 coordination numbers. No formation energy or thermal conductivity was compared.", "properties": {"density": {"bar": "met", "least_change_taken_as_resolved": "12%"}, "Young's modulus": {"bar": "missed, with an error in a change of 21% (23% among films), against a bar of 11% and 64% for predicting no change", "least_change_taken_as_resolved": "26%"}, "refractive index": {"bar": "missed, with an error in a change of 4.1% among films, against a bar of 3.5% and 19% for predicting no change", "least_change_taken_as_resolved": "7%"}, "dielectric constant κ": {"bar": "missed, with an error in a change of 37% (45% among films), against a bar of 15% and 90% for predicting no change", "least_change_taken_as_resolved": "57%"}, "Tauc gap": {"bar": "missed, with an error in a change of 23%, against a bar of 9% and 39% for predicting no change", "least_change_taken_as_resolved": "26%"}, "mean bond length": {"bar": "missed, with an error in a change of 2.7% among films, against a bar of 2% and 22% for predicting no change", "least_change_taken_as_resolved": "4%"}, "mean coordination number": {"bar": "missed, with an error in a change of 13% (15% among films), against a bar of 10% and 69% for predicting no change", "least_change_taken_as_resolved": "17%"}}}, "density_g_per_cm3": {"mean": 8.257, "standard_error": 0.055, "cells": 6}, "youngs_modulus_gpa": {"mean": 152.059, "standard_error": 4.238, "cells": 6}, "refractive_index": {"mean": 2.014, "standard_error": 0.006, "cells": 4}, "static_dielectric_constant": {"mean": 16.26, "standard_error": 0.757, "cells": 4}, "tauc_gap_ev": {"mean": 5.498, "standard_error": 0.038, "cells": 4}, "mean_coordination": {"mean": 6.033, "standard_error": 0.062, "cells": 6}, "mean_bond_length_angstrom": {"mean": 2.053, "standard_error": 0.007, "cells": 6}, "formation_energy_ev_per_atom": {"mean": -3.601, "standard_error": 0.006, "cells": 6}, "reuss_lower_bound_on_youngs_modulus_gpa": 139.488, "neighbours": {"Al": {"O": {"number": 4.685, "median_distance_angstrom": 1.818}}, "Hf": {"O": {"number": 6.5, "median_distance_angstrom": 2.112}}, "O": {"Al": {"number": 0.644, "median_distance_angstrom": 1.818}, "Hf": {"number": 2.58, "median_distance_angstrom": 2.112}}}, "spectrum": {"note": "Near and below the gap it includes the defect states that so fast a quench leaves.", "photon_energy_ev": [4.5, 5.0, 5.5, 6.0, 6.5, 7.0, 7.5, 8.0, 8.5], "epsilon_2": [0.0, 0.003, 0.057, 0.278, 0.908, 2.105, 3.362, 4.324, 4.707]}, "notes_on_the_results": {"remarks": ["HSE06's highest filled and lowest empty levels at Γ, which may be a defect's, lie 5.22, 5.39, 5.21, 4.72 eV apart in the cells. It puts the six levels on each side of the gap 1.13 eV further apart, on average, than r²SCAN does.", "Tauc's line is fitted to the cells' mean r²SCAN spectrum of independent electrons, raised by that much, where α is 30,000 to 200,000 cm⁻¹. α first reaches 10,000 cm⁻¹ at 5.65 eV and 100,000 cm⁻¹ at 6.45 eV.", "The cells' own indices are 2.016, 2.027, 2.017, 1.998, and those cells' mean density is 8.259 g/cm³."]}, "run_times": ["melt and quench on the learned potential PET-MAD-S 1.6, 3 runs (98 to 103 atoms): 4,711 to 4,834 s each on 4 vCPUs (AMD EPYC).", "r²SCAN+rVV10 relaxation in VASP, 6 runs (98 to 103 atoms): 224 to 600 s each on 16 vCPUs (AMD EPYC, Intel Xeon).", "r²SCAN response to a field in VASP, 4 runs (98 to 103 atoms): 670 to 1,364 s each on 16 vCPUs (AMD EPYC, Intel Xeon).", "r²SCAN+rVV10 force constants in VASP, 4 runs (98 to 103 atoms): 577 to 830 s each on 16 vCPUs (AMD EPYC).", "r²SCAN+rVV10 elastic constants in VASP, 6 runs (98 to 103 atoms): 756 to 1,258 s each on 16 vCPUs (AMD EPYC, Intel Xeon).", "HSE06 levels in VASP, 4 runs (98 to 103 atoms): 179 to 325 s each on 16 vCPUs (AMD EPYC, Intel Xeon).", "r²SCAN optical spectrum in VASP, 4 runs (98 to 103 atoms): 541 to 882 s each on 16 vCPUs (AMD EPYC, Intel Xeon).", "melt and quench on the learned potential PET-MAD-S 1.6 (with VASP's single points, to correct its pressure), 3 runs (98 to 103 atoms): 3,631 to 7,886 s each on 4 vCPUs (AMD EPYC, Intel Xeon)."]}